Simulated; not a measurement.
{"formula": "Ba4Sn3O10", "space_group": "I4/mmm", "property": "point defect", "of": {"defect": "K on Ba's site", "site": ["Ba", "4e", 0, 0, 0.2969]}, "method": {"name": "HSE06 supercell at one k-point, with the atoms held where r²SCAN left them after a search in PBEsol, and corrected for its size", "program": "VASP 6.6.1, with our DFT code for the band gap and the permittivities, and pydefect 0.10.1 for the correction", "known_error": "Only two deep acceptors' levels were checked, which were 0.06 and 0.13 eV deeper than measured; it binds localised holes less deeply than our study in r²SCAN, by up to 2 eV in the widest gaps."}, "notes": ["Charges from +1 to −1 were calculated, in a supercell of 85 atoms whose images lie 9.3 Å apart. There, at one mean-value k-point, away from Γ, VASP relaxed eleven defect structures with PBEsol, and then, with r²SCAN, the best at each charge that the defect held. A relaxation stops, often at its first step in the second functional, once it is predicted to gain under 4 meV more in the first or 8 meV in the second, and that gain is counted. One that runs out of steps may have up to 50 meV left. The size correction (after Kumagai and Oba) uses a static permittivity of 14.9 to 18.6 by axis. Of two sites it is on the one that is lowest at a charge of −1, by 0.27 eV in PBEsol. Its other charges were started only there, and on another site its levels may differ.", "VASP then ran HSE06 on three of the defect's structures and on the perfect cell, with the atoms held. Those are the states that were stable in r²SCAN or might become so, and the hybrid hasn't tested any other charge. The valence-band top is the perfect cell's highest level, moved by r²SCAN's step from its k-point to the true top, and the gap of 3.1 eV is HSE06's by our DFT code. These values leave out spin–orbit coupling, which hardly changes the ground state's gap.", "This K has no valence electron left to give once the defect's charge is −1, so at +1 the further holes are on the host's atoms. Only the nearest neighbours are listed, so longer bonds may be left out.", "The remaining notes are on the crystal's structure and ground state.", "The gap of an oxide of Zn, Cd, In or tetravalent Sn in r²SCAN is often half the real one."], "caution": "Some of these results are doubtful; see the notes after them.", "structure": {"cell": {"a": 4.143, "c": 29.83}, "sites": [["Ba", "4e", 0, 0, 0.2969], ["Ba", "4e", 0, 0, 0.4313], ["Sn", "2a", 0, 0, 0], ["Sn", "4e", 0, 0, 0.1387], ["O", "4c", 0, 0.5, 0], ["O", "4e", 0, 0, 0.0692], ["O", "4e", 0, 0, 0.2078], ["O", "8g", 0, 0.5, 0.1379]], "relaxed_in": "r²SCAN", "starting_structure": "a calculated one from the Alexandria database"}, "values": {"host_band_gap_eV": 3.13, "stable_charges": [1, 0, -1], "further_charges_may_be_stable": true, "transition_levels": [{"charges": "+1/0", "above_valence_band_eV": 0.35, "below_conduction_band_eV": 2.77}, {"charges": "0/-1", "above_valence_band_eV": 0.45, "below_conduction_band_eV": 2.68}]}, "ground_state": {"method": "r²SCAN", "program": "our DFT code", "energy_above_hull_meV_per_atom": 0, "magnetic_order": "none"}, "notes_on_the_results": {"notes": ["As the Fermi level rises through the gap, the defect's charge goes from +1 to 0, then −1. (+1/0) lies 0.35 eV above the valence-band top and 2.77 eV below the conduction-band bottom. (0/−1) lies 0.45 eV above the valence-band top and 2.68 eV below the conduction-band bottom.", "Counting from the valence-band top, the study from r²SCAN's energies, in the same gap, has (0/−1) at 0.71 eV. That study's energy at a charge of 0 isn't plain r²SCAN's, whose self-interaction tends to spread a carrier. The trapped hole's energy is taken from its orbital, as calculated in the same structure without that carrier.", "At a charge of −1, it has 9 O at 2.70 to 3.02 Å, where Ba had 9 O at 2.66 to 2.93 Å. At a charge of 0, with one unpaired electron and 75% of the atoms' spin on one O, it has 9 O at 2.70 to 3.09 Å, where Ba had 9 O at 2.66 to 2.93 Å. At a charge of +1, it has 9 O at 2.82 to 3.17 Å, where Ba had 9 O at 2.66 to 2.93 Å, and one O atom has moved 1.0 Å off its site, and two O have formed a bond of 1.57 Å.", "At a charge of +1, HSE06 leaves a force of 0.7 eV/Å, net of any in the perfect cell, on an atom, so that state might gain up to some tenths of an eV by relaxing. With self-interaction taken out, the study in r²SCAN traps a hole 0.71 eV from the valence-band top, at a charge of 0. Methods can differ by half an eV or more on such a carrier, even on one structure.", "No starting structure put a second hole into the first one's distortion, so a state with two may lie lower than any here, which would deepen its level or add one.", "The charge 0 is stable by only 0.05 eV, which is within this method's error, so it may not be stable at all. In the study in r²SCAN, the last hole at a charge of +1 is bound hardly more deeply, if at all, than one that traps itself in the perfect crystal, which gains 0.38 eV with its self-interaction avoided. So it may belong or pass to the host, and that charge may not be stable. HSE06 often makes so wide a gap too narrow, by a few tenths of an eV or, in the widest, by over 2 eV, so levels may lie further from one edge or both than is given, and one just inside the true gap may be missed."]}, "run_times": {"this_property": ["Our DFT code, r²SCAN single point (17 atoms, 49 k-points): 8 s on 4 vCPUs (AMD EPYC).", "Our DFT code, HSE06 single point with band energies (17 atoms, 49 k-points, bands at 2 k-points): 71 s on 16 vCPUs (AMD EPYC).", "Our DFT code, r²SCAN single point with band energies (17 atoms, 81 k-points, bands at 4 k-points): 13 s on 4 vCPUs (AMD EPYC).", "Our DFT code, r²SCAN DFPT Γ-point phonons, permittivity and Born charges with their ground state (17 atoms, 81 k-points, further k-points of its own for the field's response): 46 s on 16 vCPUs (AMD EPYC).", "pydefect, finite-size charge corrections, 20 runs: 2 to 4 s each on 4 vCPUs (AMD EPYC), summing to 53 s.", "Its runs, timed or not, include those on the perfect crystal, and the semilocal search for the defect's structures."]}}